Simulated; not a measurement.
{"formula": "Ba2TiSnO6", "space_group": "Fm-3m", "property": "point defect", "of": {"defect": "Ti on Sn's site"}, "method": {"name": "r²SCAN supercell at one k-point, searched from several starting structures in PBEsol, relaxed in VASP, given its energies by single points in our DFT code, corrected for its size, and set against HSE06's band edges", "program": "VASP 6.6.1 for the supercells' structures, with our DFT code for their energies, our DFT code for the band edges and the permittivity, and pydefect 0.10.1 for the correction", "known_error": "This sort of defect wasn't checked systematically, but donors' levels deeper than 0.1 eV were 0.4 eV from measured ones on average, and anion vacancies' 0.6 eV; formation energies were 0.5 eV off for Schottky and Frenkel pairs, nearly all in halides, and a like calculation of neutral oxygen vacancies was 0.8 eV off. All those tests but the oxygen vacancies' had VASP's energies for the supercells, and not our DFT code's. The cells weren't relaxed again in our DFT code, which would usually change the energies only slightly. A capture's relaxation and emission peak are more sensitive to that."}, "notes": ["Where Ti has a partly filled d or f shell, its levels are less sure, since r²SCAN misplaces such a shell.", "The remaining notes are on the crystal's structure and ground state.", "In a wide-gap oxide of Ti, V, Nb, Ta, Mo or W, the gap in r²SCAN is typically 0 to 15% below the measured edge of absorption, by our tests."], "caution": "Some of these results are doubtful; see the notes after them.", "values": {"host_band_gap_eV": 4.48, "stable_charges": [2, 0, -1, -2], "further_charges_may_be_stable": true, "transition_levels": [{"charges": "+2/0", "above_valence_band_eV": 0.71, "below_conduction_band_eV": 3.77}, {"charges": "0/-1", "above_valence_band_eV": 3.75, "below_conduction_band_eV": 0.74}, {"charges": "-1/-2", "above_valence_band_eV": 3.94, "below_conduction_band_eV": 0.54}], "formation_energy_with_fermi_level_at_valence_band_top_eV": {"+2": null, "0": 0.21, "-1": 3.95, "-2": 7.9}, "formation_energy_with_fermi_level_in_mid_gap_eV": 0.21, "growth_for_these_energies": {"favours_the_defect": "most", "chemical_potentials_from_elements_at_0_K_eV": {"Ti": -8.11, "Sn": -3.41}, "in_equilibrium_with": ["solid BaTiO₃ from the Materials Project"]}, "opposite_growth": {"chemical_potentials_from_elements_at_0_K_eV": {"Ti": -8.16, "Sn": -3.41}, "in_equilibrium_with": ["solid BaSnO₃ from the Materials Project"], "adds_to_formation_energy_eV": 0.06}, "unpaired_electrons": {"+2": 0, "0": 0, "-1": 1, "-2": 2}, "capture_of_a_carrier": {"charge_before": -1, "captures": "hole", "zero_phonon_line_eV": 3.75, "relaxation_energy_eV": 0.53, "mean_phonon_energy_meV": 76, "huang_rhys_factor": null, "classical_barrier_to_nonradiative_capture_eV": null, "emission_peak_if_radiative_eV": 3.21, "emission_width_at_300_K_eV": 0.5}}, "structure": {"cell": {"a": 8.124}, "sites": [["Ba", "8c", 0.25, 0.25, 0.25], ["Ti", "4a", 0, 0, 0], ["Sn", "4b", 0.5, 0.5, 0.5], ["O", "24e", 0.2441, 0, 0]], "relaxed_in": "r²SCAN", "starting_structure": "a calculated one from the Alexandria database"}, "ground_state": {"method": "r²SCAN", "program": "our DFT code", "energy_above_hull_meV_per_atom": 0, "magnetic_order": "none"}, "notes_on_the_results": {"notes": ["Charges from +2 to −4 were calculated, in a supercell of 60 atoms whose images lie 9.9 Å apart. There, at one mean-value k-point, away from Γ, VASP relaxed 24 defect structures with PBEsol, and then, with r²SCAN, the best at each charge that the defect held. A relaxation stops, often at its first step in the second functional, once it is predicted to gain under 4 meV more in the first or 8 meV in the second, and that gain is counted. One that runs out of steps may have up to 50 meV left. The size correction (after Kumagai and Oba) uses a static permittivity of 30.", "Aligned by the mean electrostatic potential, HSE06's valence-band top lies 0.78 eV below r²SCAN's, and its conduction-band bottom 0.34 eV above r²SCAN's, whose gap is 3.37 eV with the supercell's settings. These values leave out spin–orbit coupling, which hardly changes the ground state's gap. Unless it is said below, a deep level stays put while those edges move, so its depth changes by that edge's shift.", "The formation energies and levels are from single points in our DFT code with r²SCAN, at the same k-point, on the structures that VASP relaxed: the perfect cell's and the defect's at charges of +2, +1, 0, −1, −2, −3 and −4, and also as the trapped hole distorts it. The elements' energies are our DFT code's too, as the chemical potentials are. The structures, the spins, the orbitals that decide which states count and the relaxation that follows a capture are VASP's. So are r²SCAN's own gap and band edges above, and the energy by which the perfect crystal traps a carrier, which therefore compares only roughly with the energies here.", "The level (+2/0) takes more than one electron at once (negative U), and there the charge +1 lies 0.12 eV higher with its hole self-trapped (and its self-interaction taken out).", "At a charge of 0, it has 6 O at 2.01 Å, where Sn had 6 O at 2.08 Å. At a charge of −1, with one unpaired electron and 50% of the atoms' spin on one Ti, it has 6 O at 2.02 to 2.07 Å, where Sn had 6 O at 2.08 Å. At a charge of +2, it has 6 O at 1.84 to 2.07 Å, where Sn had 6 O at 2.08 Å, and lies 0.3 Å off the site, and 2 O atoms have moved 0.7 Å off their sites, and two O have formed a bond of 1.52 Å. At a charge of −2, with two unpaired electrons and 36% of the atoms' spin on one Ti, it has 6 O at 2.06 Å, where Sn had 6 O at 2.08 Å. At a charge of −3, with three unpaired electrons, it has 6 O at 2.06 Å, where Sn had 6 O at 2.08 Å.", "At a charge of −1 the defect can capture a hole from the valence-band top, which frees 3.75 eV. The atoms then move, by 1.0 amu^½ Å in mass-weighted distance, and give 0.53 eV to phonons, so the emission peaks at 3.21 eV. Of that relaxation, 0.29 eV is the correction for the cell's size, mostly for the ions' polarisation beyond it. The motion and its forces are only those within the cell. By the forces that set off that motion, the phonons' mean energy is 76 meV. That makes the band 0.47 eV wide at half its height in the cold, and 0.50 eV at 300 K. The classical barrier to capture and the Huang–Rhys factor are too sensitive to the small forces that were left on the initial structure to be given. Any error in HSE06's gap passes into these energies. Stiff modes rule the phonons' mean energy, so a Huang–Rhys factor made from it would be a lower bound. This isn't the light of a transition within Ti's own d or f shells, which wasn't calculated. The hole is taken from its band's edge, though by this method it first traps itself in this crystal, by 0.24 eV, which would lower the zero-phonon line by as much. In our tests in GaN, this method's emission peaks were 0.15 to 0.9 eV too low.", "At a charge of −3, but for the move of the conduction-band bottom to HSE06's, electrons are bound hardly more deeply than in the perfect crystal, if at all, and may lie on the host. So that charge isn't counted. Whether a charge more negative than −2 is stable isn't known, since that turns on an energy that this method can't give.", "These numbers aren't settled, and are only for information. Counted from the valence-band top, the runs put the level (−2/−3) at 4.20 eV.", "With the Fermi level at the valence-band top, the formation energy is −0.38 eV at a charge of +1. By these runs that charge is never stable.", "O₂ is taken as no richer than at 1000 K and 1 bar, and all else is at 0 K. With the Fermi level near enough to the valence-band top, or near enough to the conduction-band bottom, its energy may be below zero, and if so it would form until it had pushed the Fermi level back.", "The level (+2/0) lies inside r²SCAN's own valence band, and would leave the gap if it moved with that edge to HSE06's. By this method, but for the move of the valence-band top to HSE06's, the last hole at a charge of +2 is bound hardly more deeply, if at all, than one that traps itself in the perfect crystal, which gains 0.24 eV with its self-interaction avoided. So it may belong or pass to the host, and that charge may not be stable. By this method, the last electron at a charge of −1 and −2 is bound hardly more deeply, if at all, than one that traps itself in the perfect crystal, which gains 0.59 eV with its self-interaction avoided. So it may belong or pass to the host, and those charges may not be stable. The charge −1 is stable by only 0.10 eV, which is within this method's error, so it may not be stable at all. Each charge's spin was chosen at a k-point that splits degenerate levels, and in PBEsol unless another came close there, so a higher one may be the true one. An electron that might trap itself beside it wasn't sought. This Ti has no valence electron left to give once the defect's charge is 0, so at +2 the further holes are on the host's atoms. Only the nearest neighbours are listed, so longer bonds may be left out. In such a compound of Ti, HSE06's gap may be too wide as well as too narrow, and the levels' depths err with it. The edges' error also passes into the formation energies of charged states, and of those with a shallow or localised carrier.", "At one or more charges, the potentials at the distant atoms, on which the correction for the supercell's size is aligned, disagree among themselves. So that correction is unusually uncertain there, and the values that it's likeliest to spoil aren't given."]}, "run_times": {"this_property": ["Our DFT code, HSE06 single point (10 atoms, 4×4×4 k-mesh): 8 s on 16 vCPUs (AMD EPYC).", "Our DFT code, r²SCAN single point with band energies (10 atoms, 5×5×5 k-mesh, bands at 4 k-points): 8 s on 4 vCPUs (Intel Xeon).", "Our DFT code, r²SCAN DFPT Γ-point phonons, permittivity and Born charges with their ground state (10 atoms, 4×4×4 k-mesh, further k-points of its own for the field's response): 24 s on 4 vCPUs (AMD EPYC).", "pydefect, finite-size charge corrections, 33 runs: 1 to 4 s each on 4 vCPUs, summing to 63 s.", "Our DFT code, r²SCAN single point, 9 runs (60 atoms, 1 k-point): from 5 s to 76 s (spin-polarised, charged cell) on 4 vCPUs (Intel Xeon), summing to 5.0 min.", "Our DFT code, r²SCAN single point with band energies (10 atoms, 5×5×5 k-mesh, bands at 16 k-points): 13 s on 4 vCPUs (Intel Xeon).", "Its runs, timed or not, include those on the perfect crystal, and any on an element, but not those behind its hull of competing phases."]}}